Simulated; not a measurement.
{"formula": "La3IrAl3Sn2", "space_group": "P-62m", "property": "Mössbauer parameters", "of": {"nucleus": "119Sn"}, "method": {"name": "r²SCAN", "program": "dft", "known_error": "In our tests its isomer shifts missed 27 measured ones by 0.12 mm/s on average, and its splittings were typically a quarter off, and too large for tin(II)."}, "notes": ["The parameters are for atoms at rest. Velocities are for the γ ray of 23.87 keV. The splitting has the sign of eQVzz, for the excited level's tabulated quadrupole moment Q of −132 mb (Stone, IAEA, INDC(NDS)-0833, 2021).", "The isomer shift is against CaSnO₃ or SnO₂, from the density at the nucleus by a straight line that is fitted to the measured shifts of 27 sites. How well it ranks similar crystals hasn't been tested.", "Spin–orbit coupling is left out, which can move the gradients at and beside Ir and Sn. In our tests it moved some heavy elements' by next to nothing, and Bi's in Bi₂Se₃ by over half."], "structure": {"cell": {"a": 7.572, "c": 4.492}, "sites": [["La", "3f", 0.3941, 0, 0], ["Ir", "1a", 0, 0, 0], ["Al", "3g", 0.7906, 0, 0.5], ["Sn", "2d", "1/3", "2/3", 0.5]], "relaxed_in": "r²SCAN", "starting_structure": "a calculated one from the Alexandria database"}, "values": {"sites": {"Sn": {"isomer_shift_mm_per_s": 1.94, "quadrupole_splitting_mm_per_s": 1.73, "Vzz_1e21_V_per_m2": -20.8, "asymmetry": 0, "Vzz_axis": "along c"}}}, "ground_state": {"method": "r²SCAN", "program": "dft", "energy_above_hull_meV_per_atom": 105, "magnetic_order": "none"}, "notes_on_the_results": {"notes": ["By Löwdin's projections, Sn's valence shell holds 1.30 s and 2.95 p electrons, of which the p orbital along the axis of Vzz holds 1.11 electrons, and the two across it 0.92 each on average. These counts move charge from anions to cations, so they compare only between sites with like neighbours, and to about 0.03 electron. In our tests an imbalance of under 0.2 electron followed the gradient poorly. In a few test crystals an s electron was worth about +3.6 mm/s of shift, and a p electron −0.4."]}, "run_times": {"this_property": ["r²SCAN single point with electric field gradients (9 atoms, 2,178 k-points): 18 s on 16 vCPUs (AMD EPYC).", "r²SCAN single point with electric field gradients (9 atoms, 1,134 k-points): 39 s on 4 vCPUs (AMD EPYC).", "r²SCAN single point (9 atoms, 539 k-points): 26 s on 4 vCPUs (AMD EPYC).", "Together these used 9.1 vCPU-minutes."]}}